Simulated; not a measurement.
{"formula": "Ba2CaNpS6", "space_group": "P2_1/c", "property": "refractive index and optical absorption", "method": {"name": "r²SCAN+rVV10 by independent particles, moved to HSE06's gap, without excitons, local fields, phonons or spin–orbit coupling", "program": "dft", "known_error": "We have no test on magnets, and in our tests on 54 other crystals with direct gaps over 1.2 eV, it missed the refractive index measured below the gap by 3% on average."}, "notes": ["In a magnet one shift for all transitions is crude, and those within an ion's own shell, which colour many such crystals, are missing. With Np, spin–orbit coupling could lower the edge by anything from almost nothing to about 1.2 eV, and no value from this spectrum is corrected for that. If p, d or f levels of Np form a band edge, spin–orbit coupling mixes them, which can brighten a weak or forbidden transition, though not one that parity forbids, and can shrink the spread between polarisations. r²SCAN+rVV10 misplaces the f levels of Np, so the transitions from or to them are unreliable.", "Spin–orbit coupling, which is left out, splits a partly filled f shell, and may change the gap and this spectrum markedly.", "The onsets share the error of HSE06's gap. We have no test on such magnets, and in our tests on four magnetic dioxides of actinides HSE06 missed the measured gap by 0.3 eV on average.", "The remaining notes are on the crystal's structure and ground state.", "A partly filled 5f shell has several states in r²SCAN, and a calculation can end in one that is up to 0.1 eV per atom above the lowest, with another gap and another ranking of the magnetic orders.", "The ground state's moments on neptunium are the spins alone, without the orbital moments that spin–orbit coupling brings. The real moments on neptunium, and their order, may be quite different, or they may vanish.", "r²SCAN puts the filled 5f levels of neptunium too high and the empty ones too low, so the real gap may be much wider than r²SCAN's.", "r²SCAN+rVV10 can choose the wrong magnetic order, or give one to a crystal that really has none."], "values": {"refractive_index_at_long_wavelengths": 2.6, "electronic_permittivity": 6.77, "refractive_index_at_589_nm": 3.21, "refractive_index_at_589_nm_by_polarisation": {"nearly perpendicular to the ab plane": 2.91, "along b": 3.12, "at 9° from a": 3.55}, "birefringence_at_long_wavelengths": 0.022, "birefringence_at_589_nm": 0.64, "abbe_number": null, "onset_of_direct_absorption_at_1_per_μm_eV": 1.77, "onset_above_band_gap_eV": 0.1, "onset_of_direct_absorption_at_10_per_μm_eV": 1.92, "direct_absorption_at_589_nm_per_μm": 22, "efficiency_of_an_ideal_solar_cell_0.5_μm_thick_by_direct_absorption_percent": 26.7}, "structure": {"cell": {"a": 7.12, "b": 7.409, "c": 12.477, "beta": 124.84}, "sites": [["Ba", "4e", 0.2658, 0.0636, 0.7492], ["Ca", "2a", 0, 0, 0], ["Np", "2d", 0.5, 0, 0.5], ["S", "4e", 0.1781, 0.0166, 0.2608], ["S", "4e", 0.2527, 0.69, 0.0418], ["S", "4e", 0.3561, 0.2136, 0.0436]], "relaxed_in": "r²SCAN+rVV10", "starting_structure": "a calculated one from the Alexandria database"}, "ground_state": {"method": "r²SCAN+rVV10", "program": "dft", "energy_above_hull_meV_per_atom": 84, "magnetic_order": "antiferromagnetic"}, "notes_on_the_results": {"notes": ["Every transition is moved up by 0.44 eV, which makes the least direct gap 1.67 eV, as in HSE06. That is also its band gap.", "The transition across r²SCAN+rVV10's least direct gap is weak: its Kane energy 2|p|²/m is 0.02 eV, as a mean over polarisations. Several states lie at each end, and the Kane energy is summed over those at one end. The first transition at that point whose mean Kane energy is 1 eV or more lies 1.95 eV higher.", "Some polarisation reaches 1 per μm at 1.70 eV, and at 1.84 eV all of them do, a spread of 0.14 eV. The first polarisation lies nearly perpendicular to the ab plane and the last at 10° from a, 77° apart.", "Up to 9 eV, the mean ε₂, smoothed by 0.1 eV, has peaks of 6.4 at 2.2 eV, 4.6 at 3.1 eV, 5.6 at 4.3 eV and 6.3 at 5.9 eV.", "Light of 589 nm lies above the direct gap, so the index there is the real part of a complex one, which we haven't tested and which can change fast with the wavelength. The mean index doesn't rise from 656 nm to 486, where it is 3.58 and 2.38, so it has no Abbe number.", "Sunlight (AM1.5G) offers 23.4 mA/cm² above the band gap of 1.67 eV, of which a film 500 nm thick on a mirror, with no reflection at its front, absorbs 21.2. With only the radiative loss of a perfect absorber with that gap, a film's efficiency would be 26.7%."]}, "run_times": {"this_property": ["HSE06 single point with band energies (40 atoms, 9 k-points, bands at 7 k-points, spin-polarised): 33 min on 32 vCPUs (Intel Xeon).", "PBEsol+U single point, 4 runs (40 atoms, 2 k-points, spin-polarised): 50 s to 1.7 min each on 4 vCPUs (Intel Xeon), summing to 4.9 min.", "PBEsol+U search for the lowest filling of the orbitals (40 atoms, 2 k-points, spin-polarised, light settings): 58 s on 4 vCPUs (Intel Xeon).", "HSE06 single point (40 atoms, 9 k-points, spin-polarised): 11 min on 32 vCPUs (Intel Xeon).", "r²SCAN+rVV10 single point with independent-particle optics, 2 runs (40 atoms, 36 k-points, spin-polarised): 3.3 min (1 k-point for the optics, 169 empty bands) and 1.7 h (300 empty bands, k·p interpolation between the k-points) on 16 vCPUs (Intel Xeon).", "Together these used 51 vCPU-hours."]}}